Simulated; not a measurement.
{"formula": "CeSbTe", "space_group": "P4/nmm", "property": "magnetic moments under pressure", "method": {"name": "r²SCAN+rVV10, from cells of slightly less and more volume with the shape and atoms relaxed, at 0 K", "program": "dft", "known_error": "In our tests of r²SCAN on three strongly magnetic metals, the net moment's fall with pressure was within 12% of the measured one in two of them, but three times too small in YFe₂, and in 29 crystals whose d ln m/d ln V was 1 or more, another meta-GGA found no magnetic order in half, and typically differed by a factor of two in the rest."}, "notes": ["The values leave out spin–orbit coupling.", "The remaining notes are on the crystal's structure and ground state.", "r²SCAN leaves the 4f electron of trivalent Ce at the Fermi level, which can make an insulator a metal. A partly filled 4f shell has several states in r²SCAN, and a calculation can end in one that is up to 0.1 eV per atom above the lowest.", "r²SCAN+rVV10 can give a metal moments that are too large, or that the real one lacks, and can choose the wrong order."], "caution": "The crystal's structure or ground state is in some doubt; see the notes after the results.", "values": {"log_moment_slope_with_log_volume": 0.84, "hydrostatic_bulk_modulus_GPa": 58.2}, "structure": {"origin_choice": 2, "cell": {"a": 4.364, "c": 9.408}, "sites": [["Ce", "2c", 0.25, 0.25, 0.2759], ["Sb", "2a", 0.75, 0.25, 0], ["Te", "2c", 0.25, 0.25, 0.6285]], "relaxed_in": "r²SCAN+rVV10", "starting_structure": "a calculated one from the Materials Project"}, "ground_state": {"method": "r²SCAN+rVV10", "program": "dft", "energy_above_hull_meV_per_atom": 0, "magnetic_order": "antiferromagnetic", "kind_of_order_is_decided_in_this_method": false}, "notes_on_the_results": {"notes": ["With 2% less and more volume (steps of 0.02 in ln V), and the shape and atoms relaxed, in the same magnetic order, the pressure changes by +1.21 and −1.12 GPa, which is a bulk modulus of 58.2 GPa. Each 1% of volume changes a by 0.27% and c by 0.46%.", "The integral of the spin density's size, which is 0.34 μB per atom, changes by −1.71% when squeezed and by +1.64% when stretched, so d ln m/d ln V is 0.84.", "The remaining notes are on the crystal's structure and ground state.", "The magnetic order is undecided, since the states that were compared may fill their orbitals differently."]}, "run_times": {"this_property": ["r²SCAN+rVV10 relaxation in a fixed cell, 6 runs (12 atoms, 240 k-points, spin-polarised): from 92 s (1 step) to 2.2 min (3 steps) on 16 vCPUs (AMD EPYC), summing to 11 min."]}}